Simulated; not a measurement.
{"formula": "CaInVF6", "space_group": "P312", "property": "a calculation that gave no result", "of": {"calculation": "the phonons' Boltzmann equation", "settings": {"functional": "r2SCAN+U", "temperature": 300, "grain": 100}}, "method": {"name": "the phonons' Boltzmann equation, for the crystal as relaxed in r²SCAN+U (U = 1 eV on V)", "program": "dft"}, "notes": ["The remaining notes are on the crystal's structure and ground state.", "In our tests on five chlorides and bromides, the gap in r²SCAN with a U was up to 1.5 eV too narrow. We have tested no fluoride, whose gap may be several eV too narrow.", "r²SCAN+U can choose the wrong magnetic order, or give one to a crystal that really has none."], "caution": "Some of these results are doubtful; see the notes after them.", "structure": {"cell": {"a": 5.712, "c": 5.647}, "sites": [["Ca", "1a", 0, 0, 0], ["In", "1d", "1/3", "2/3", 0.5], ["V", "1e", "2/3", "1/3", 0], ["F", "6l", 0.3732, 0.0576, 0.8089]], "relaxed_in": "r²SCAN+U (U = 1 eV on V)", "starting_structure": "a calculated one from the Alexandria database"}, "ground_state": {"method": "r²SCAN+U", "program": "dft", "energy_above_hull_meV_per_atom": 83, "magnetic_order": "ferromagnetic", "kind_of_order_is_decided_in_this_method": false}, "notes_on_the_results": {"notes": ["Those differ slightly, which adds to the error of any difference between the runs, and can by itself fail a check.", "The conductivity isn't settled, since the fitted force constants miss the harmonic forces by 6.5%, where the limit is 5%. That is a failure of the fit, which in a magnet or a metal can come of the electrons changing their state as the atoms move.", "The remaining notes are on the crystal's structure and ground state.", "The magnetic order is undecided, since the lowest states are too close to rank with confidence.", "The gap depends on the order: in r²SCAN+U and on the same k-points, another state, with opposed spins and no net moment, has a gap that is 0.13 eV wider."]}, "run_times": {"this_calculation": ["Drawing of randomly displaced supercells: 2 s on 4 vCPUs (AMD EPYC).", "r²SCAN+U single point, 157 runs (spin-polarised): from 19 s (27 atoms, 12 k-points) to 3.5 min (45 atoms, 12 k-points) on 16 vCPUs, summing to 2.7 h.", "r²SCAN+U single point, 2 runs (27 atoms, 9 k-points, spin-polarised): 63 to 88 s each on 4 vCPUs (AMD EPYC).", "r²SCAN+U single point, 3 runs (spin-polarised): from 6.6 min (36 atoms, 9 k-points) to 12 min (45 atoms, 9 k-points) on 16 vCPUs (AMD EPYC), summing to 28 min.", "PBEsol+U single point, 4 runs (9 atoms, 4×4×4 k-mesh, spin-polarised): from 6 s to 8 s (light settings) on 4 vCPUs (AMD EPYC), summing to 30 s.", "PBEsol+U search for the lowest filling of the orbitals, 2 runs (9 atoms, 3×3×3 k-mesh, spin-polarised, light settings): 7 to 14 s each on 4 vCPUs (AMD EPYC).", "PBEsol+U relaxation (9 atoms, 4×4×4 k-mesh, spin-polarised, 6 steps): 15 s on 4 vCPUs (AMD EPYC).", "PBEsol+U relaxation (9 atoms, 7×7×7 k-mesh, spin-polarised, 2 steps): 10 s on 16 vCPUs (AMD EPYC).", "PBEsol+U single point with band energies, 2 runs (9 atoms, 7×7×7 k-mesh, spin-polarised): 23 s (bands at 28 k-points) and 32 s (bands at 74 k-points) on 4 vCPUs (AMD EPYC).", "PBEsol+U DFPT permittivity and Born charges with their ground state (9 atoms, 5×5×5 k-mesh, 6×6×6 k-mesh for the field's response in a reduced basis, 8×8×8 k-mesh for the sum of the electric susceptibility, spin-polarised): 1.9 min on 16 vCPUs (AMD EPYC).", "phono3py, harmonic phonons, after a fit of force constants to given forces (9 atoms, 1,331 q-points): 53 s on 16 vCPUs (AMD EPYC).", "Together these used 51 vCPU-hours."]}}